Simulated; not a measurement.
{"formula": "YBiO3", "space_group": "C2/m", "property": "band gap", "method": {"name": "HSE06, without phonons or spin–orbit coupling, but for the values that name the coupling", "program": "dft", "known_error": "In our tests on 56 compounds of Tl, Pb or Bi, HSE06 without spin–orbit coupling missed the measured gap by 0.5 eV on average, and was usually too wide."}, "notes": ["HSE06's band edges were sought on its k-mesh, at points where the ground state's bands lie at or near their edges, and where its own levels pointed to a narrower gap. So a place that symmetry doesn't fix is usually taken from those bands, and is only rough.", "The change that spin–orbit coupling makes to the gap is from HSE06 made self-consistent with it.", "In our tests on 16 gaps under 4 eV, HSE06 with the coupling was 0.2 eV narrower than measured on average, and it can be 1 eV narrower in an ionic crystal.", "Coordinates of k are in the reciprocal axes of the conventional cell."], "caution": "The crystal's structure or ground state is in some doubt; see the notes after the results.", "structure": {"cell": {"a": 12.012, "b": 4.039, "c": 6.728, "beta": 97.13}, "sites": [["Y", "4i", 0.1298, 0, 0.4111], ["Bi", "4i", 0.3681, 0, 0.1423], ["O", "4i", 0.052, 0, 0.7092], ["O", "4i", 0.1894, 0, 0.1058], ["O", "4i", 0.3304, 0, 0.466]], "relaxed_in": "r²SCAN", "starting_structure": "a calculated one from the Alexandria database"}, "values": {"band_gap_eV": 3.31, "gap_type": "indirect", "valence_top_at": "near k = (0, 0.43, 0)", "conduction_bottom_at": "near k = (0.59, 0, 0.44)", "least_direct_gap_eV": 3.94, "least_direct_gap_at": "near k = (0.92, 0.37, −0.45)", "band_gap_with_spin_orbit_eV": 3.1, "least_direct_gap_with_spin_orbit_eV": 3.79}, "measured": ["Measured on YBiO3 (defective fluorite-type cubic, Fm-3m): smallest direct gap 3.6 eV (film, spectroscopic ellipsometry and optical transmission)."], "ground_state": {"method": "r²SCAN", "program": "dft", "energy_above_hull_meV_per_atom": 74, "band_gap_eV": 2.68, "band_gap_with_spin_orbit_eV": 2.48, "magnetic_order": "none"}, "notes_on_the_results": {"notes": ["The remaining notes are on the crystal's structure and ground state.", "Another structure of this formula, one built by analogy in space group C2/c, lies 23 meV per atom below the crystal."]}, "run_times": {"this_property": ["HSE06 single point with band energies, 3 runs (10 atoms): from 13 s (72 k-points, bands at 1 k-point) to 25 s (72 k-points, bands at 7 k-points) on 16 vCPUs (AMD EPYC), summing to 53 s.", "HSE06+SOC single point with band energies (10 atoms, 30 k-points, bands at 5 k-points): 68 s on 16 vCPUs (AMD EPYC).", "Together these used 32 vCPU-minutes."]}}